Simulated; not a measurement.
{"formula": "MoO2", "space_group": "P4_2/mnm", "property": "lattice thermal conductivity", "of": {"temperature_K": 300}, "method": {"name": "the phonons' Boltzmann equation with three-phonon, four-phonon and isotope scattering but none by electrons or spins, and wave-like tunnelling between branches, on forces from r²SCAN+U", "program": "The DFT code, phono3py 4.13 and FourPhonon 1.3, with our own scripts for the force constants", "known_error": "Our test against measurement left out runs that failed such a check."}, "notes": ["The supercells' electrons are smeared by 0.2 eV, which weakens any anomaly that comes from the Fermi surface.", "Wavevectors q are in the reciprocal axes of the conventional cell.", "The remaining notes are on the crystal's structure and ground state.", "r²SCAN+U can choose the wrong magnetic order, or give one to a crystal that really has none."], "caution": "Some of these results are doubtful; see the notes after them.", "structure": {"cell": {"a": 4.655, "c": 3.201}, "sites": [["Mo", "2a", 0, 0, 0], ["O", "4f", 0.3033, 0.3033, 0]], "relaxed_in": "r²SCAN+U (U = 2.7 eV on Mo)", "starting_structure": "a calculated one from the Materials Project"}, "values": {"conductivity_W_per_m_K": null}, "ground_state": {"method": "r²SCAN+U", "program": "dft", "energy_above_hull_meV_per_atom": 0, "magnetic_order": "ferromagnetic"}, "notes_on_the_results": {"notes": ["The conductivity isn't settled, since the fitted force constants miss the cubic forces by 27.3%, where the limit is 25%. That is a failure of the fit, which in a magnet or a metal can come of the electrons changing their state as the atoms move.", "The solution itself came to 36.3 W/(m K), as a mean over directions. That and the figures below may be far off, and count as no values. The force constants were fitted to the forces in 54 randomly displaced supercells, without the long-range forces of Born charges, which need a gap.", "By direction, the solution came to 29.5 W/(m K) in the plane of a and b, and 49.8 along c.", "The forces are those of its ferromagnetic order at 0 K. Its spins or orbitals then have less symmetry than the crystal, so the fit averages the force constants over their domains, and misses the harmonic forces by 4.5%. Heat that the spins carry is left out, and so is their scattering of phonons. In r²SCAN+U the crystal has no gap, or one of under 0.1 eV. Heat that electrons carry, which is most of a good metal's, is left out, and so is their scattering of phonons. In our test, InAs, InSb and black phosphorus, whose calculated gaps are under 0.1 eV, came within 13% of their measured conductivities. Cu, TiC and θ-TaN came within 15% of the lattice's part in published calculations that have that scattering, but W was 4 times as high. Al was about 2 to 3.5 times as high as published even without it.", "The heat capacity is 2.76 MJ/(m³ K). In displacements as large as classical thermal motion's, the cubic forces are 13% of the harmonic ones. The strongest bonds set that figure, which says little of a loosely held atom. Over all the modes, most of which carry little heat, the phonons' widths are on average 0.7% of their frequencies. Four-phonon collisions make 2% of the scattering of those that carry the heat.", "Half of the heat is carried by phonons below 104 cm⁻¹, and nine tenths below 243, in a spectrum that reaches 607. Half is carried by free paths of over 63 nm, in modes that hold 2.3% of the heat capacity. Half is carried by phonons that are faster than 4.0 km/s, and half by those that live longer than 14 ps. These medians follow whichever modes still carry the heat, so more scattering can raise them.", "By frequency, in steps of 50 cm⁻¹ from zero, the shares of the heat are 14, 33, 22, 13, 9, 4 and 3%, with 3% above 350. By branch, counted from the lowest at each wavevector, the first 6 carry 37, 21, 22, 6, 5 and 3%, and the other 12 together 6%.", "These are the 8 modes with the largest shares of the heat on this mesh of 2,057 wavevectors, each with its number of equivalent wavevectors, its frequency, speed and lifetime, and their joint share: branch 3 at q = (1/11, 0, 1/17), ×8, 71 cm⁻¹, 8.1 km/s, 50 ps, 3.2%; branch 1 at q = (1/11, 0, 1/17), ×8, 36 cm⁻¹, 4.0 km/s, 190 ps, 3.0%; branch 3 at q = (1/11, 0, 0), ×4, 44 cm⁻¹, 6.7 km/s, 78 ps, 2.1%; branch 1 at q = (1/11, 0, 0), ×4, 27 cm⁻¹, 4.1 km/s, 200 ps, 2.0%; branch 3 at q = (0, 0, 1/17), ×2, 55 cm⁻¹, 8.9 km/s, 85 ps, 1.9%; branch 1 at q = (1/11, 1/11, 1/17), ×8, 35 cm⁻¹, 3.5 km/s, 120 ps, 1.4%; branch 1 at q = (2/11, 1/11, 1/17), ×16, 54 cm⁻¹, 4.4 km/s, 46 ps, 1.3%; branch 2 at q = (2/11, 1/11, 1/17), ×16, 73 cm⁻¹, 5.0 km/s, 31 ps, 1.2%. The modes nearest Γ also stand for the longer waves that the mesh misses, so their shares, and those of the lowest frequencies, depend on the mesh.", "It would be 2% higher without four-phonon scattering, 5% higher with one isotope of each element, and the same by relaxation times, which treat every collision as resisting the flow. Tunnelling between modes gives under 0.5% of it. Our own correction for the longest sound waves, which phono3py's mesh samples poorly, gives 8% of the conductivity. In grains of 100 nm, whose walls scatter every phonon, it is 20.3 W/(m K), or 56% as much.", "A separate calculation of its harmonic spectrum, by frozen waves, found no imaginary mode at its own wavevectors.", "The remaining notes are on the crystal's structure and ground state.", "The crystal's relaxation moved far from the starting structure.", "The crystal's relaxation began in space group P2_1/c with 12 atoms in the primitive cell, and ended within 0.03 Å of the higher symmetry of space group P4_2/mnm.", "Learned potentials relaxed some other structures of this formula and put them higher, and DFT didn't calculate them, so one may still be lower.", "The crystal comes out as a metal with its U, which suits insulators: a U favours moments, and an order of charges or orbitals that would open a gap can be missed.", "A U works against bonds between atoms of Mo or W, and favours moments in their place: in our tests with r²SCAN, it removed the pairs of MoO₂'s measured structure, and took the real La₂Mo₂O₇ from 9 to 67 meV per atom above the hull. Here such atoms have moments and lie near enough to bond, so those moments, the structure and any gap may be false, and the crystal may seem more stable than it is."]}, "run_times": {"this_property": ["Drawing of randomly displaced supercells: 1 s on 4 vCPUs (AMD EPYC).", "r²SCAN+U single point, 58 runs (spin-polarised): from 58 s (36 atoms, 54 k-points) to 19 min (60 atoms, 72 k-points) on 16 vCPUs, summing to 4.8 h.", "phono3py and FourPhonon, phonon Boltzmann transport with three-phonon scattering and randomly sampled four-phonon processes, after a fit of force constants to given forces (6 atoms, 2,057 three-phonon q-points): 4.1 min on 16 vCPUs (AMD EPYC).", "Together these used 79 vCPU-hours."]}}